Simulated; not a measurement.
{"formula": "Fe3(SO4)2(OH)5·2H2O", "space_group": "P1", "property": "infrared spectrum", "method": {"name": "r²SCAN+U+rVV10 (U = 2.5 eV on Fe), from the harmonic vibrations at Γ and the Born charges, with those charges from Berry phases, and with the electronic permittivity in HSE06", "program": "dft", "known_error": "In our tests of r²SCAN on 200 measured infrared and Raman lines of 41 crystals, half of the frequencies were within 1.6% and nine in ten within 7%, soft ones worst, but no intensity was compared with a measurement; none of those tests was on a magnet."}, "notes": ["In our tests HSE06's electronic permittivity was 5% below the measured one in MnO, and 7 to 25% below PBEsol+U's in four oxides.", "By symmetry, the optical modes are 84A, seen in both Raman and infrared spectra.", "Only a few kinds of bond are examined in naming a mode's motion, so it may also stretch others.", "The lines are at their harmonic, transverse frequencies. Stability away from Γ wasn't calculated. Intensities are areas, averaged over directions and for a mole of the formula as it's written. A relative one has the largest as 100. Only the main shares of the kinetic energy are given.", "The remaining notes are on the crystal's structure and ground state.", "In our tests on oxides, the gap in r²SCAN with a U missed measured ones by 0.5 eV on average, and was about as often too wide as too narrow.", "r²SCAN+U+rVV10 can choose the wrong magnetic order, or give one to a crystal that really has none."], "caution": "Some of these results are doubtful; see the notes after them.", "values": {"infrared_active_lines": 84, "strongest_line_cm-1": 1753, "its_intensity_km_per_mol": 2496, "total_intensity_km_per_mol": 29495, "highest_polar_longitudinal_frequency_cm-1": 3718, "lines": [{"frequency_cm-1": 101, "symmetry": "A", "relative_intensity": 0, "raman_active": true, "kinetic_energy": "O 52%, Fe 42%"}, {"frequency_cm-1": 103, "symmetry": "A", "relative_intensity": 0, "raman_active": true, "kinetic_energy": "O 54%, Fe 43%"}, {"frequency_cm-1": 114, "symmetry": "A", "relative_intensity": 0, "raman_active": true, "kinetic_energy": "O 57%, Fe 35%"}, {"frequency_cm-1": 122, "symmetry": "A", "relative_intensity": 0, "raman_active": true, "kinetic_energy": "O 66%, Fe 22%"}, {"frequency_cm-1": 130, "symmetry": "A", "relative_intensity": 1, "raman_active": true, "kinetic_energy": "O 74%"}, {"frequency_cm-1": 137, "symmetry": "A", "relative_intensity": 0, "raman_active": true, "kinetic_energy": "O 65%, S 26%", "motion": "shifts SO₄ groups"}, {"frequency_cm-1": 150, "symmetry": "A", "relative_intensity": 3, "raman_active": true, "kinetic_energy": "O 62%, H 16%"}, {"frequency_cm-1": 162, "symmetry": "A", "relative_intensity": 3, "raman_active": true, "kinetic_energy": "O 56%, Fe 27%"}, {"frequency_cm-1": 166, "symmetry": "A", "relative_intensity": 1, "raman_active": true, "kinetic_energy": "O 61%, Fe 31%"}, {"frequency_cm-1": 168, "symmetry": "A", "relative_intensity": 2, "raman_active": true, "kinetic_energy": "O 65%, Fe 22%"}, {"frequency_cm-1": 178, "symmetry": "A", "relative_intensity": 1, "raman_active": true, "kinetic_energy": "O 72%, Fe 17%"}, {"frequency_cm-1": 189, "symmetry": "A", "relative_intensity": 4, "raman_active": true, "kinetic_energy": "O 60%, Fe 27%"}, {"frequency_cm-1": 201, "symmetry": "A", "relative_intensity": 4, "raman_active": true, "kinetic_energy": "Fe 50%, O 48%"}, {"frequency_cm-1": 203, "symmetry": "A", "relative_intensity": 1, "raman_active": true, "kinetic_energy": "O 61%, Fe 33%"}, {"frequency_cm-1": 207, "symmetry": "A", "relative_intensity": 5, "raman_active": true, "kinetic_energy": "O 81%", "motion": "shifts OH groups"}, {"frequency_cm-1": 214, "symmetry": "A", "relative_intensity": 5, "raman_active": true, "kinetic_energy": "O 77%"}, {"frequency_cm-1": 220, "symmetry": "A", "relative_intensity": 3, "raman_active": true, "kinetic_energy": "O 86%", "motion": "turns SO₄ groups"}, {"frequency_cm-1": 228, "symmetry": "A", "relative_intensity": 2, "raman_active": true, "kinetic_energy": "O 74%"}, {"frequency_cm-1": 233, "symmetry": "A", "relative_intensity": 4, "raman_active": true, "kinetic_energy": "O 78%"}, {"frequency_cm-1": 237, "symmetry": "A", "relative_intensity": 9, "raman_active": true, "kinetic_energy": "O 80%, Fe 15%"}, {"frequency_cm-1": 245, "symmetry": "A", "relative_intensity": 5, "raman_active": true, "kinetic_energy": "O 71%, Fe 25%"}, {"frequency_cm-1": 251, "symmetry": "A", "relative_intensity": 13, "raman_active": true, "kinetic_energy": "O 63%, Fe 25%"}, {"frequency_cm-1": 263, "symmetry": "A", "relative_intensity": 7, "raman_active": true, "kinetic_energy": "O 68%, Fe 30%"}, {"frequency_cm-1": 274, "symmetry": "A", "relative_intensity": 4, "raman_active": true, "kinetic_energy": "O 89%", "motion": "shifts OH groups"}, {"frequency_cm-1": 287, "symmetry": "A", "relative_intensity": 4, "raman_active": true, "kinetic_energy": "O 69%, Fe 20%"}, {"frequency_cm-1": 303, "symmetry": "A", "relative_intensity": 4, "raman_active": true, "kinetic_energy": "O 72%, Fe 16%"}, {"frequency_cm-1": 331, "symmetry": "A", "relative_intensity": 8, "raman_active": true, "kinetic_energy": "O 60%, Fe 32%", "motion": "stretches Fe–O"}, {"frequency_cm-1": 337, "symmetry": "A", "relative_intensity": 6, "raman_active": true, "kinetic_energy": "O 68%, Fe 22%", "motion": "stretches Fe–O"}, {"frequency_cm-1": 349, "symmetry": "A", "relative_intensity": 3, "raman_active": true, "kinetic_energy": "O 84%", "motion": "shifts OH groups"}, {"frequency_cm-1": 375, "symmetry": "A", "relative_intensity": 8, "raman_active": true, "kinetic_energy": "H 43%, O 43%"}, {"frequency_cm-1": 401, "symmetry": "A", "relative_intensity": 1, "raman_active": true, "kinetic_energy": "O 76%, H 18%", "motion": "shifts OH groups"}, {"frequency_cm-1": 413, "symmetry": "A", "relative_intensity": 8, "raman_active": true, "kinetic_energy": "O 52%, H 39%"}, {"frequency_cm-1": 433, "symmetry": "A", "relative_intensity": 2, "raman_active": true, "kinetic_energy": "O 73%, Fe 17%", "motion": "shifts OH groups"}, {"frequency_cm-1": 438, "symmetry": "A", "relative_intensity": 2, "raman_active": true, "kinetic_energy": "O 85%"}, {"frequency_cm-1": 446, "symmetry": "A", "relative_intensity": 4, "raman_active": true, "kinetic_energy": "O 76%"}, {"frequency_cm-1": 450, "symmetry": "A", "relative_intensity": 0, "raman_active": true, "kinetic_energy": "O 78%", "motion": "bends SO₄ groups"}, {"frequency_cm-1": 454, "symmetry": "A", "relative_intensity": 9, "raman_active": true, "kinetic_energy": "O 84%", "motion": "bends SO₄ groups"}, {"frequency_cm-1": 458, "symmetry": "A", "relative_intensity": 1, "raman_active": true, "kinetic_energy": "O 94%", "motion": "bends SO₄ groups"}, {"frequency_cm-1": 469, "symmetry": "A", "relative_intensity": 2, "raman_active": true, "kinetic_energy": "O 80%", "motion": "stretches Fe–O"}, {"frequency_cm-1": 479, "symmetry": "A", "relative_intensity": 39, "raman_active": true, "kinetic_energy": "O 60%, H 23%, Fe 16%", "motion": "shifts OH groups"}, {"frequency_cm-1": 503, "symmetry": "A", "relative_intensity": 9, "raman_active": true, "kinetic_energy": "O 55%, H 34%"}, {"frequency_cm-1": 508, "symmetry": "A", "relative_intensity": 52, "raman_active": true, "kinetic_energy": "O 73%", "motion": "shifts OH groups"}, {"frequency_cm-1": 537, "symmetry": "A", "relative_intensity": 17, "raman_active": true, "kinetic_energy": "O 69%, H 16%", "motion": "shifts OH groups"}, {"frequency_cm-1": 543, "symmetry": "A", "relative_intensity": 5, "raman_active": true, "kinetic_energy": "H 69%, O 28%"}, {"frequency_cm-1": 555, "symmetry": "A", "relative_intensity": 17, "raman_active": true, "kinetic_energy": "O 52%, H 43%"}, {"frequency_cm-1": 586, "symmetry": "A", "relative_intensity": 4, "raman_active": true, "kinetic_energy": "O 80%", "motion": "shifts OH groups"}, {"frequency_cm-1": 590, "symmetry": "A", "relative_intensity": 6, "raman_active": true, "kinetic_energy": "O 80%", "motion": "shifts OH groups"}, {"frequency_cm-1": 603, "symmetry": "A", "relative_intensity": 1, "raman_active": true, "kinetic_energy": "O 59%, H 26%", "motion": "bends SO₄ groups"}, {"frequency_cm-1": 608, "symmetry": "A", "relative_intensity": 2, "raman_active": true, "kinetic_energy": "O 62%, H 22%, S 15%", "motion": "bends SO₄ groups"}, {"frequency_cm-1": 612, "symmetry": "A", "relative_intensity": 3, "raman_active": true, "kinetic_energy": "O 71%, S 16%", "motion": "bends SO₄ groups"}, {"frequency_cm-1": 616, "symmetry": "A", "relative_intensity": 1, "raman_active": true, "kinetic_energy": "O 71%, S 23%", "motion": "bends SO₄ groups"}, {"frequency_cm-1": 617, "symmetry": "A", "relative_intensity": 1, "raman_active": true, "kinetic_energy": "O 61%, H 18%, S 18%", "motion": "bends SO₄ groups"}, {"frequency_cm-1": 635, "symmetry": "A", "relative_intensity": 4, "raman_active": true, "kinetic_energy": "O 59%, H 23%, S 17%", "motion": "bends SO₄ groups"}, {"frequency_cm-1": 643, "symmetry": "A", "relative_intensity": 0, "raman_active": true, "kinetic_energy": "O 51%, H 34%", "motion": "bends SO₄ groups"}, {"frequency_cm-1": 651, "symmetry": "A", "relative_intensity": 3, "raman_active": true, "kinetic_energy": "H 64%, O 29%"}, {"frequency_cm-1": 724, "symmetry": "A", "relative_intensity": 2, "raman_active": true, "kinetic_energy": "H 83%", "motion": "turns OH groups"}, {"frequency_cm-1": 808, "symmetry": "A", "relative_intensity": 13, "raman_active": true, "kinetic_energy": "H 95%", "motion": "turns OH groups"}, {"frequency_cm-1": 894, "symmetry": "A", "relative_intensity": 7, "raman_active": true, "kinetic_energy": "H 91%", "motion": "turns H₂O groups"}, {"frequency_cm-1": 940, "symmetry": "A", "relative_intensity": 12, "raman_active": true, "kinetic_energy": "H 92%", "motion": "turns H₂O groups"}, {"frequency_cm-1": 997, "symmetry": "A", "relative_intensity": 17, "raman_active": true, "kinetic_energy": "O 89%", "motion": "stretches S–O"}, {"frequency_cm-1": 1002, "symmetry": "A", "relative_intensity": 24, "raman_active": true, "kinetic_energy": "O 71%, H 25%", "motion": "stretches S–O"}, {"frequency_cm-1": 1004, "symmetry": "A", "relative_intensity": 34, "raman_active": true, "kinetic_energy": "O 51%, H 43%"}, {"frequency_cm-1": 1009, "symmetry": "A", "relative_intensity": 7, "raman_active": true, "kinetic_energy": "H 83%", "motion": "turns OH groups"}, {"frequency_cm-1": 1023, "symmetry": "A", "relative_intensity": 13, "raman_active": true, "kinetic_energy": "H 73%, O 19%", "motion": "turns OH groups"}, {"frequency_cm-1": 1030, "symmetry": "A", "relative_intensity": 61, "raman_active": true, "kinetic_energy": "H 59%, O 26%", "motion": "turns OH groups"}, {"frequency_cm-1": 1062, "symmetry": "A", "relative_intensity": 14, "raman_active": true, "kinetic_energy": "H 65%, O 22%", "motion": "turns OH groups"}, {"frequency_cm-1": 1077, "symmetry": "A", "relative_intensity": 26, "raman_active": true, "kinetic_energy": "O 41%, H 30%, S 29%", "motion": "stretches S–O antisymmetrically"}, {"frequency_cm-1": 1087, "symmetry": "A", "relative_intensity": 19, "raman_active": true, "kinetic_energy": "O 41%, H 30%, S 28%", "motion": "stretches S–O antisymmetrically"}, {"frequency_cm-1": 1107, "symmetry": "A", "relative_intensity": 4, "raman_active": true, "kinetic_energy": "O 46%, S 31%, H 22%", "motion": "stretches S–O antisymmetrically"}, {"frequency_cm-1": 1114, "symmetry": "A", "relative_intensity": 1, "raman_active": true, "kinetic_energy": "O 42%, H 31%, S 27%", "motion": "stretches S–O antisymmetrically"}, {"frequency_cm-1": 1142, "symmetry": "A", "relative_intensity": 37, "raman_active": true, "kinetic_energy": "O 53%, S 44%", "motion": "stretches S–O antisymmetrically"}, {"frequency_cm-1": 1174, "symmetry": "A", "relative_intensity": 51, "raman_active": true, "kinetic_energy": "O 55%, S 44%", "motion": "stretches S–O antisymmetrically"}, {"frequency_cm-1": 1309, "symmetry": "A", "relative_intensity": 6, "raman_active": true, "kinetic_energy": "H 95%", "motion": "turns H₂O groups"}, {"frequency_cm-1": 1537, "symmetry": "A", "relative_intensity": 68, "raman_active": true, "kinetic_energy": "H 90%"}, {"frequency_cm-1": 1656, "symmetry": "A", "relative_intensity": 14, "raman_active": true, "kinetic_energy": "H 95%", "motion": "bends H₂O groups"}, {"frequency_cm-1": 1753, "symmetry": "A", "relative_intensity": 100, "raman_active": true, "kinetic_energy": "H 93%"}, {"frequency_cm-1": 3379, "symmetry": "A", "relative_intensity": 86, "raman_active": true, "kinetic_energy": "H 94%", "motion": "stretches O–H"}, {"frequency_cm-1": 3418, "symmetry": "A", "relative_intensity": 48, "raman_active": true, "kinetic_energy": "H 94%", "motion": "stretches O–H"}, {"frequency_cm-1": 3456, "symmetry": "A", "relative_intensity": 29, "raman_active": true, "kinetic_energy": "H 94%", "motion": "stretches O–H"}, {"frequency_cm-1": 3509, "symmetry": "A", "relative_intensity": 62, "raman_active": true, "kinetic_energy": "H 94%", "motion": "stretches O–H"}, {"frequency_cm-1": 3538, "symmetry": "A", "relative_intensity": 34, "raman_active": true, "kinetic_energy": "H 94%", "motion": "stretches O–H"}, {"frequency_cm-1": 3574, "symmetry": "A", "relative_intensity": 47, "raman_active": true, "kinetic_energy": "H 94%", "motion": "stretches O–H"}, {"frequency_cm-1": 3668, "symmetry": "A", "relative_intensity": 18, "raman_active": true, "kinetic_energy": "H 94%", "motion": "stretches O–H"}, {"frequency_cm-1": 3713, "symmetry": "A", "relative_intensity": 22, "raman_active": true, "kinetic_energy": "H 94%", "motion": "stretches O–H"}]}, "structure": {"cell": {"a": 6.964, "b": 7.007, "c": 7.072, "alpha": 64.18, "beta": 63.08, "gamma": 62.95}, "sites": [["Fe", "1a", 0, 0, 0], ["Fe", "1a", 0.0041, 0.5253, 0.4784], ["Fe", "1a", 0.4943, 0.0137, 0.4959], ["H", "1a", 0.1299, 0.9594, 0.4499], ["H", "1a", 0.2932, 0.6988, 0.1731], ["H", "1a", 0.3017, 0.3109, 0.216], ["H", "1a", 0.3089, 0.7356, 0.7949], ["H", "1a", 0.6833, 0.2991, 0.1835], ["H", "1a", 0.7037, 0.3233, 0.7927], ["H", "1a", 0.7687, 0.7843, 0.7002], ["H", "1a", 0.901, 0.0921, 0.3944], ["H", "1a", 0.9079, 0.1582, 0.6356], ["S", "1a", 0.2985, 0.3269, 0.8059], ["S", "1a", 0.6772, 0.7002, 0.191], ["O", "1a", 0.1264, 0.7466, 0.2198], ["O", "1a", 0.1565, 0.1916, 0.9928], ["O", "1a", 0.157, 0.5156, 0.6701], ["O", "1a", 0.2564, 0.8988, 0.7557], ["O", "1a", 0.2647, 0.2807, 0.3747], ["O", "1a", 0.3867, 0.415, 0.8931], ["O", "1a", 0.4826, 0.8435, 0.3303], ["O", "1a", 0.4935, 0.1856, 0.6672], ["O", "1a", 0.5901, 0.6075, 0.1092], ["O", "1a", 0.7313, 0.7463, 0.607], ["O", "1a", 0.7369, 0.1354, 0.2299], ["O", "1a", 0.8152, 0.8388, 0.002], ["O", "1a", 0.821, 0.5154, 0.3263], ["O", "1a", 0.8702, 0.2592, 0.7382], ["O", "1a", 0.9675, 0.0236, 0.514]], "relaxed_in": "r²SCAN+U+rVV10 (U = 2.5 eV on Fe)", "starting_structure": "a calculated one from the Materials Cloud three-dimensional crystals database, as copied in the data set Massive Atomic Diversity"}, "ground_state": {"method": "r²SCAN+U+rVV10", "program": "dft", "energy_above_hull_meV_per_atom": 0, "magnetic_order": "antiferromagnetic"}, "notes_on_the_results": {"notes": ["The second strongest line, at 3379 cm⁻¹, is 86% as strong as the strongest, so a small error could make them change places.", "The Born charges, as means over directions and each element's atoms, are 3.66 for Fe, 0.62 for H, 4.01 for S and −1.64 for O. A line's dipole needn't follow from the mean Born charges, since their principal values run from 3.01 to 4.48 for Fe, from 0.27 to 2.08 for H and from −3.08 to −0.70 for O.", "A proton lies in a short hydrogen bond, which harmonic vibrations describe poorly.", "The remaining notes are on the crystal's structure and ground state.", "The crystal's relaxation began in space group R3m with 29 atoms in the primitive cell, and didn't keep that symmetry.", "In rougher runs, whose k-points may differ, another magnetic order lies only 0.4 meV per Fe above the one that is given, and has a gap in r²SCAN+U+rVV10 that is about 0.3 eV narrower."]}, "run_times": {"this_property": ["r²SCAN+U+rVV10 finite-difference Γ-point phonons with their ground state (58 atoms, 32 k-points, spin-polarised): 2.6 h on 16 vCPUs (AMD EPYC).", "r²SCAN+U+rVV10 single point with Berry-phase polarisation, 175 runs (58 atoms, 60 k-points, spin-polarised): 57 to 93 s each on 16 vCPUs (AMD EPYC), summing to 3.6 h.", "HSE06 single point (58 atoms, 12 k-points, spin-polarised): 1.9 min on 16 vCPUs (AMD EPYC).", "HSE06 DFPT permittivity and Born charges with their ground state (58 atoms, 12 k-points, further k-points of its own for the field's response, spin-polarised): 9.9 min on 32 vCPUs (AMD EPYC).", "Together these used 106 vCPU-hours."]}}